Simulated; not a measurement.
{"formula": "C4H4CoN2O10V4", "space_group": "P2_1/m", "property": "magnetic ground state among collinear orders", "method": {"name": "r²SCAN+rVV10", "program": "dft", "known_error": "On insulators without a U in our tests, it told rightly whether a magnet has a net moment or is an antiferromagnet in 124 of 135, missed measured ordered moments by 0.4 μB on average, and gave an order to 9 of 22 that really have none. Its competing phases and elements may have used any of our builds. Put on one zero, their energies agreed within 0.13 meV per atom in nine of ten, but about one magnetic run in fifty ended in another state."}, "notes": ["The moments are spins alone, and a site's is that within a sphere whose radius is about 0.4 of its atom's shortest bond.", "A label such as V1 counts that element's sites, in the structure's order.", "Without a U, the gap in r²SCAN+rVV10 of a compound with moments on an open d shell can be several times too narrow."], "caution": "Some of these results are doubtful; see the notes after them.", "structure": {"cell": {"a": 6.884, "b": 11.467, "c": 7.826, "beta": 115.97}, "sites": [["Co", "2e", 0.1863, 0.25, 0.4989], ["V", "4f", 0.0754, 0.6048, 0.9233], ["V", "4f", 0.348, 0.1047, 0.9216], ["C", "4f", 0.2152, 0.65, 0.5037], ["C", "4f", 0.4207, 0.6508, 0.5137], ["O", "2e", 0.3718, 0.25, 0.0102], ["O", "2e", 0.86, 0.25, 0.9867], ["O", "4f", 0.0859, 0.1229, 0.3021], ["O", "4f", 0.094, 0.0691, 0.9478], ["O", "4f", 0.286, 0.1233, 0.696], ["O", "4f", 0.3547, 0.5695, 0.9463], ["N", "2e", 0.4783, 0.25, 0.4836], ["N", "2e", 0.8871, 0.25, 0.5027], ["H", "4f", 0.1326, 0.5692, 0.5008], ["H", "4f", 0.49, 0.0724, 0.4787]], "relaxed_in": "r²SCAN+rVV10", "starting_structure": "a measured one from the Crystallography Open Database"}, "values": {"magnetic_order": "ferromagnetic", "kind_of_order_is_decided_in_this_method": false, "net_moment_μB_per_formula_unit": 5.0, "magnetisation_T": 0.21, "site_moments_μB": {"Co": 2.48, "V1": 0.44, "V2": 0.44, "O1": -0.1, "O2": -0.1}, "list_of_orders": [{"order": "spins opposed in 1/4 of the V–V pairs at 3.06 Å and half at 3.61 Å", "energy_meV_per_magnetic_atom": -7.5}, {"order": "spins opposed in half of the V–V pairs at 3.06 Å and half at 3.61 Å", "energy_meV_per_magnetic_atom": -6.9}, {"order": "spins opposed in 3/4 of the V–V pairs at 3.06 Å and half at 3.61 Å", "energy_meV_per_magnetic_atom": -6.2}, {"order": "parallel spins", "energy_meV_per_magnetic_atom": 0}, {"order": "spins opposed in half of the V–V pairs at 3.06 Å and all at 3.61 Å", "energy_meV_per_magnetic_atom": 3.7}, {"order": "Co opposed to V", "energy_meV_per_magnetic_atom": 10.7}]}, "ground_state": {"method": "r²SCAN+rVV10", "program": "dft", "energy_above_hull_meV_per_atom": 126}, "notes_on_the_results": {"notes": ["Opposed spins lay about as low or lower in the rougher runs, and that order may not have been relaxed in the structure by which parallel spins then gained, so the kind of order isn't decided.", "By their coarse meshes of k-points, the list's energies can be several meV off.", "The crystal's relaxation began in space group Cmcm with 50 atoms in the primitive cell, and didn't keep that symmetry.", "The pairs that O bridges at over 140° are V–O–V at 3.61 Å (145 to 146°).", "This is the lowest state found from 19 collinear starts. The list's distances and energies, per Co or V atom, are from rougher runs with fewer k-points, on the structure to which parallel spins first relaxed. With the two compared states relaxed and with the full k-points, the best other state lies 1.3 meV per Co or V atom higher. The list leaves out further states, from +1.2 up.", "Parallel spins gain 10.6 meV per Co or V atom by a distortion that changes the crystal's symmetry, to which an opposed order led, and the comparison allows for that."]}}